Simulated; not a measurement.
{"formula": "GeO2", "space_group": "P3_121", "property": "a dopant's or impurity's charge states, levels and formation energy", "of": {"defect": "W on Ge's site"}, "series": ["Guests on Ge's site in GeO2 (P3_121)", "W on Ge's site in different crystals"], "results": {"r²SCAN": {"method": {"name": "r²SCAN supercell at one k-point, searched from several starting structures in PBEsol, corrected for its size, and set against HSE06's band edges, with the energies of the states that are stable or nearly so from a larger supercell of 162 atoms", "program": "VASP 6.6.1 for the supercells and the alignment of the band edges, and our DFT code for the host's permittivities, gap in HSE06 and competing phases, with our own scripts for the search, the relaxations and the size correction", "known_error": "As it's run here, against 33 measured levels of 4d and 5d metals on a site (21 in Si or Ge), this method was 0.18 eV off on average, or 14% of the gap (35% at worst), and mostly too high, where guessing mid-gap is 26% off. Any that it didn't find in the gap (5) count as at its edge. That passed our mark. The tests of the method as it's run here weren't blind: the calculation, and our rules for which values count, were refined after results on those cases had been seen, though nothing was fitted to them. Formation energies were checked only for 8 interstitial 3d metals in Si, and were 0.43 eV (16%) from measured ones on average, and mostly too low.", "formation_energies": "They are VASP's, all lowered by 0.27 eV, which is our DFT code's difference from it on single points at a charge of +2, each with its own elements. That is because VASP's PAW files here are lighter. At a charge of 0 the shifted energy still lies about 0.14 eV below our DFT code's."}, "values": {"host_band_gap_in_HSE06_eV": 5.49, "stable_charges": [2, 1, 0], "further_charges_may_be_stable": true, "transition_levels": [{"charges": "+2/+1", "above_valence_band_eV": 3.33, "below_conduction_band_eV": 2.15}, {"charges": "+1/0", "above_valence_band_eV": 4.83, "below_conduction_band_eV": 0.66}], "formation_energy_with_fermi_level_at_valence_band_top_eV": {"+2": -5.26, "+1": -1.92, "0": 2.91}, "formation_energy_with_fermi_level_in_mid_gap_eV": 0.23, "growth_for_these_energies": {"favours_the_defect": "most", "chemical_potentials_from_elements_at_0_K_eV": {"W": -1.38, "Ge": 0.0}, "in_equilibrium_with": ["elemental Ge", "solid W₁₇O₄₇ from the Materials Project"]}, "unpaired_electrons": {"+2": 0, "+1": 1, "0": 2}, "capture_of_a_carrier": {"charge_before": 1, "captures": "hole", "zero_phonon_line_eV": 3.34, "relaxation_energy_eV": 1.35, "mean_phonon_energy_meV": 72, "huang_rhys_factor": 18.7, "classical_barrier_to_nonradiative_capture_eV": 0.73, "emission_peak_if_radiative_eV": 1.98, "emission_width_at_300_K_eV": 0.78}}, "bader_charges": {"method": "Bader's partition of r²SCAN's density in our DFT code, on VASP's structures and spins, in units of e. They are usually much smaller than formal charges.", "by_the_cell's_charge": {"+2": {"guest": 3.08, "atom_that_it_replaces": 2.53, "nearest_neighbours": [{"element": "O", "count": 4, "mean_charge": -1.08, "in_the_perfect_crystal": -1.27}]}, "+1": {"guest": 2.73, "atom_that_it_replaces": 2.53, "nearest_neighbours": [{"element": "O", "count": 4, "mean_charge": -1.15, "in_the_perfect_crystal": -1.27}]}, "0": {"guest": 2.38, "atom_that_it_replaces": 2.53, "nearest_neighbours": [{"element": "O", "count": 4, "mean_charge": -1.2, "in_the_perfect_crystal": -1.27}]}}}, "second_code": {"method": "Our DFT code repeated the stable states in r²SCAN as single points on VASP's structures and spins, with its own PAW files and its own energies of the elements. It then searched each for a lower electronic state, with the spin free and the atoms held. The structures, the band edges, any change in a larger supercell and any hydrogen-like estimate are taken from the first calculation, so those aren't checked.", "levels_above_valence_band": {"(+2/+1)": {"VASP_eV": 3.33, "dft_eV": 3.42, "difference_as_percent_of_the_gap": 1.5}, "(+1/0)": {"VASP_eV": 4.83, "dft_eV": 4.88, "difference_as_percent_of_the_gap": 1.0}}, "formation_energy_from_the_elements_in_mid_gap": {"dft_eV": -1.16, "difference_as_percent": -30.0}, "search_by_charge": {"+2": "It found no state more than 0.05 eV lower.", "+1": "It found no state more than 0.05 eV lower.", "0": "It found no state more than 0.05 eV lower."}}, "g0w0": {"method": "Our DFT code ran G₀W₀ from r²SCAN, without spin–orbit coupling, on the host's own cell, with a k-mesh of 3×3×3, and on the defect's closed shells, with the supercell's 72 sites and one k-point. A closed shell's quasiparticle gives the level with the atoms held, and our own code corrects that for the cell's size, taking its charge as a point. VASP's energy of the relaxation that follows is added where an electron leaves, and subtracted where one arrives. A level that takes several electrons at once is the mean of its steps. These levels weren't converged in the cell's size or checked against measurements, and a d or f level can depend strongly on the functional from which G₀W₀ starts.", "host's_gap_eV": 6.73, "levels": {"(+2/+1)": {"r²SCAN's_level_as_percent_of_HSE06's_gap": 61, "G₀W₀'s_level_above_its_valence_band_eV": 3.92, "as_percent_of_its_gap": 58, "steps": [{"from_charge": 2, "to_charge": 1, "G₀W₀'s_level_with_the_atoms_held_eV": 5.03, "r²SCAN's_relaxation_energy_eV": 1.05, "change_in_a_larger_supercell_eV": -0.06}]}}}}, "HSE06": {"method": {"name": "HSE06 supercell at one k-point, with the atoms relaxed from where r²SCAN left them after a search in PBEsol, and corrected for its size, with r²SCAN's changes of energy in a larger supercell of 162 atoms", "program": "Our DFT code, after the semilocal runs in VASP 6.6.1, with our own scripts for the search, the relaxations and the size correction", "known_error": "As it's run here, against 33 measured levels of 4d and 5d metals on a site (21 in Si or Ge), this method was 0.12 eV off on average, or 10% of the gap (32% at worst), and mostly too high, where guessing mid-gap is 26% off. Any that it didn't find in the gap (6) count as at its edge. That passed our mark. The tests of the method as it's run here weren't blind: the calculation, and our rules for which values count, were refined after results on those cases had been seen, though nothing was fitted to them."}, "values": {"host_band_gap_eV": 5.59, "stable_charges": [2, 1, 0], "further_charges_may_be_stable": true, "transition_levels": [{"charges": "+2/+1", "above_valence_band_eV": 3.3, "below_conduction_band_eV": 2.29}, {"charges": "+1/0", "above_valence_band_eV": 4.83, "below_conduction_band_eV": 0.76}], "capture_of_a_carrier": {"charge_before": 1, "captures": "hole", "zero_phonon_line_eV": 3.3, "relaxation_energy_eV": 1.43, "mean_phonon_energy_meV": 79, "huang_rhys_factor": 18.1, "classical_barrier_to_nonradiative_capture_eV": 0.61, "emission_peak_if_radiative_eV": 1.86, "emission_width_at_300_K_eV": 0.83}}}, "DD-RSH-CAM": {"method": {"name": "DD-RSH-CAM supercell at one k-point, with the atoms relaxed from where r²SCAN left them after a search in PBEsol, and corrected for its size, with r²SCAN's changes of energy in a larger supercell of 162 atoms", "program": "Our DFT code, after the semilocal runs in VASP 6.6.1, with our own scripts for the search, the relaxations and the size correction", "known_error": "As it's run here, against 31 measured levels of 4d and 5d metals on a site (21 in Si or Ge), this method was 0.17 eV off on average, or 13% of the gap (32% at worst), and mostly too high, where guessing mid-gap is 25% off. Any that it didn't find in the gap (6) count as at its edge. That passed our mark. It gave no value for 2 more. The tests of the method as it's run here weren't blind: the calculation, and our rules for which values count, were refined after results on those cases had been seen, though nothing was fitted to them."}, "values": {"host_band_gap_eV": 8.38, "stable_charges": [2, 1, 0], "further_charges_may_be_stable": true, "transition_levels": [{"charges": "+2/+1", "above_valence_band_eV": 4.59, "below_conduction_band_eV": 3.79}, {"charges": "+1/0", "above_valence_band_eV": 6.19, "below_conduction_band_eV": 2.19}], "capture_of_a_carrier": {"charge_before": 1, "captures": "hole", "zero_phonon_line_eV": 4.59, "relaxation_energy_eV": 1.58, "mean_phonon_energy_meV": 86, "huang_rhys_factor": 18.2, "classical_barrier_to_nonradiative_capture_eV": 1.44, "emission_peak_if_radiative_eV": 3.01, "emission_width_at_300_K_eV": 0.9}}}}, "formation_energy_from_the_elements_in_mid_gap": {"about": "The guest comes from its element at 0 K, and any atom that it replaces returns to its own, so no compound limits their chemical potentials. The Fermi level is in the middle of HSE06's gap, and each method has its own lowest charge there. The elements have r²SCAN's structures and magnetic orders in each method, but for weak moments and moves worth under 0.05 eV, and any change that r²SCAN found in a larger supercell is added in each, except as the notes on HSE06 say. Unless it's noted otherwise, the r²SCAN and rev-vdW-DF2 values are VASP's, shifted by our DFT code's difference from it on single points in r²SCAN. The HSE06 value comes from the same code and supercells as its levels, with no dispersion forces. The rev-vdW-DF2 value comes from single points in VASP on r²SCAN's structures and spins, at each charge within 0.5 eV of the lowest in r²SCAN. HSE06's and rev-vdW-DF2's formation energies haven't been checked against measurements. HSE06's value rests on elemental W, and a hybrid is poorly suited to a metal with partly filled d bands. The shift of VASP's values is 0.27 eV downwards.", "r²SCAN": {"program": "VASP, shifted towards our DFT code", "charge": 2, "energy_eV": -1.16}, "HSE06": {"program": "our DFT code", "charge": 2, "energy_eV": -0.63, "by_charge_with_fermi_level_at_valence_band_top_eV": {"+2": -6.21, "+1": -2.92, "0": 1.91}}, "rev-vdW-DF2": {"program": "VASP, shifted towards our DFT code", "charge": 2, "energy_eV": -1.44}, "agreement": {"on_the_sign": "they agree", "spread_eV": 0.81, "spread_as_percent_of_the_mean_size": 75}}, "explaining_quantities": {"about": "These are for the first supercell, and the charges that came out stable, except those whose energy is only an estimate. Each functional relaxes from the last one's structure, and stops once it's predicted to gain under 8 meV more (16 in r²SCAN, after its first step), so distances may be a few hundredths of an Å off its own minimum, or still the last one's. One k-point can split bonds that should be equal, by as much as 6% for a soft centre in a narrow gap, and so a splitting of that size doesn't show a real distortion. A guest's move off its site may be false too. Orbitals are Kohn–Sham ones at the supercell's one k-point, which misses the band edges, and count from that functional's own valence-band top with no correction for the cell's charge, so they aren't transition levels. The nearest atoms needn't all be bonded.", "host_band_edges_on_r²SCAN's_structure_with_the_mean_potentials_aligned": {"r²SCAN": {"valence_band_top_eV": 0.0, "conduction_band_bottom_eV": 4.24}, "HSE06": {"valence_band_top_eV": -0.88, "conduction_band_bottom_eV": 4.61}}, "host_static_permittivity_in_r²SCAN_principal_values": [5.9, 5.9, 6.0], "r²SCAN": {"moments_and_shares": "within VASP's atomic spheres", "nearest_atoms_of_the_replaced_atom_Å": {"O": [1.76, 1.76, 1.77, 1.77]}, "by_charge": {"+2": {"nearest_atoms_Å": {"O": [1.79, 1.79, 1.79, 1.79]}, "guest_off_its_site_Å": 0.01, "largest_move_of_a_host_atom_Å": 0.24, "the_cell's_moment_μB": 0, "highest_filled_orbital": {"eV": 0.01, "percent_on_the_guest": 0}, "lowest_empty_orbital": {"eV": 3.49, "percent_on_the_guest": 67}}, "+1": {"nearest_atoms_Å": {"O": [1.84, 1.84, 1.84, 1.84]}, "guest_off_its_site_Å": 0.02, "largest_move_of_a_host_atom_Å": 0.3, "the_cell's_moment_μB": 1, "moment_on_the_guest_μB": 0.77, "highest_filled_orbital": {"eV": 3.03, "percent_on_the_guest": 70}, "lowest_empty_orbital": {"eV": 4.28, "percent_on_the_guest": 67}}, "0": {"nearest_atoms_Å": {"O": [1.92, 1.92, 1.92, 1.93]}, "guest_off_its_site_Å": 0.06, "largest_move_of_a_host_atom_Å": 0.25, "the_cell's_moment_μB": 2, "moment_on_the_guest_μB": 1.6, "highest_filled_orbital": {"eV": 4.01, "percent_on_the_guest": 72}, "lowest_empty_orbital": {"eV": 4.56, "percent_on_the_guest": 3}}}}, "HSE06": {"moments_and_shares": "Hirshfeld's and Voronoi's, in our DFT code", "nearest_atoms_of_the_replaced_atom_Å": {"O": [1.74, 1.74, 1.74, 1.74]}, "by_charge": {"+2": {"nearest_atoms_Å": {"O": [1.76, 1.76, 1.77, 1.77]}, "guest_off_its_site_Å": 0.02, "largest_move_of_a_host_atom_Å": 0.24, "the_cell's_moment_μB": 0, "highest_filled_orbital": {"eV": -0.05, "percent_on_the_guest": 0}, "lowest_empty_orbital": {"eV": 4.99, "percent_on_the_guest": 53}}, "+1": {"nearest_atoms_Å": {"O": [1.82, 1.82, 1.83, 1.83]}, "guest_off_its_site_Å": 0.01, "largest_move_of_a_host_atom_Å": 0.27, "the_cell's_moment_μB": 1, "moment_on_the_guest_μB": 0.73, "highest_filled_orbital": {"eV": 3.27, "percent_on_the_guest": 57}, "lowest_empty_orbital": {"eV": 5.73, "percent_on_the_guest": 53}}, "0": {"nearest_atoms_Å": {"O": [1.9, 1.9, 1.91, 1.92]}, "guest_off_its_site_Å": 0.06, "largest_move_of_a_host_atom_Å": 0.26, "the_cell's_moment_μB": 2, "moment_on_the_guest_μB": 1.5, "highest_filled_orbital": {"eV": 4.45, "percent_on_the_guest": 59}, "lowest_empty_orbital": {"eV": 6.15, "percent_on_the_guest": 1}}}}, "DD-RSH-CAM": {"moments_and_shares": "Hirshfeld's and Voronoi's, in our DFT code", "nearest_atoms_of_the_replaced_atom_Å": {"O": [1.71, 1.71, 1.72, 1.72]}, "by_charge": {"+2": {"nearest_atoms_Å": {"O": [1.75, 1.75, 1.75, 1.75]}, "guest_off_its_site_Å": 0.02, "largest_move_of_a_host_atom_Å": 0.23, "the_cell's_moment_μB": 0, "highest_filled_orbital": {"eV": -0.07, "percent_on_the_guest": 0}, "lowest_empty_orbital": {"eV": 7.42, "percent_on_the_guest": 54}}, "+1": {"nearest_atoms_Å": {"O": [1.81, 1.81, 1.81, 1.81]}, "guest_off_its_site_Å": 0.01, "largest_move_of_a_host_atom_Å": 0.29, "the_cell's_moment_μB": 1, "moment_on_the_guest_μB": 0.74, "highest_filled_orbital": {"eV": 3.4, "percent_on_the_guest": 57}, "lowest_empty_orbital": {"eV": 8.31, "percent_on_the_guest": 55}}, "0": {"nearest_atoms_Å": {"O": [1.89, 1.89, 1.89, 1.9]}, "guest_off_its_site_Å": 0.05, "largest_move_of_a_host_atom_Å": 0.25, "the_cell's_moment_μB": 2, "moment_on_the_guest_μB": 1.53, "highest_filled_orbital": {"eV": 4.64, "percent_on_the_guest": 59}, "lowest_empty_orbital": {"eV": 8.96, "percent_on_the_guest": 1}}}}}, "structure": {"host": {"relaxed_in": "r²SCAN", "relaxed_by": "our DFT code", "cell": {"a": 4.988, "c": 5.674}, "sites": [["Ge", "3a", 0.4511, 0, "1/3"], ["O", "6c", 0.093, 0.6968, 0.4232]], "starting_structure": "a measured one from the Crystallography Open Database"}, "defect_in_r²SCAN": {"supercell_vectors_Å": [[-4.988, -8.639, 0.0], [-9.975, 0.0, 0.0], [0.0, 0.0, -11.349]], "the_16_nearest_atoms_from_the_guest_by_charge_Å": {"+2": [["O", 1.06, -0.53, -1.34], ["O", 1.06, 0.54, 1.33], ["O", -1.01, -1.32, 0.66], ["O", -1.01, 1.33, -0.65], ["O", -1.62, -1.68, -2.33], ["O", -1.62, 1.68, 2.34], ["Ge", 1.75, -2.12, -1.96], ["Ge", 1.75, 2.13, 1.96], ["O", 1.46, -3.02, -0.48], ["Ge", -0.87, -2.53, 2.08], ["Ge", -0.87, 2.55, -2.08], ["O", 1.46, 3.03, 0.49], ["O", 0.84, -2.59, 2.4], ["O", 0.84, 2.6, -2.39], ["O", -1.7, 1.7, -3.34], ["O", -1.7, -1.69, 3.35]], "+1": [["O", 1.16, -0.32, -1.39], ["O", 1.15, 0.33, 1.39], ["O", -1.15, -1.22, 0.76], ["O", -1.14, 1.23, -0.75], ["Ge", 1.71, -1.95, -1.95], ["Ge", 1.71, 1.96, 1.95], ["O", 1.44, -2.91, -0.49], ["O", 1.43, 2.93, 0.5], ["O", -1.64, -1.71, -2.3], ["O", -1.64, 1.72, 2.31], ["Ge", -0.94, -2.48, 2.04], ["Ge", -0.94, 2.49, -2.03], ["O", 0.78, -2.62, 2.39], ["O", 0.77, 2.63, -2.39], ["O", 3.94, -1.32, 0.49], ["O", 3.94, 1.33, -0.49]], "0": [["O", -1.18, -1.39, 0.6], ["O", 1.12, 0.33, 1.53], ["O", -1.11, 1.44, -0.62], ["O", 1.05, -0.27, -1.6], ["Ge", 1.72, -1.85, -1.99], ["Ge", 1.74, 1.92, 1.93], ["O", 1.51, -2.84, -0.53], ["Ge", -0.88, -2.48, 1.95], ["O", -1.58, 1.76, 2.3], ["O", 1.51, 2.9, 0.47], ["Ge", -0.85, 2.51, -1.99], ["O", -1.6, -1.71, -2.35], ["O", 0.83, -2.63, 2.36], ["O", 0.85, 2.72, -2.44], ["O", -3.88, 0.44, 1.36], ["O", -1.63, -1.77, 3.39]]}}}, "notes": {"on all the methods": ["Charges from +2 to 0 were calculated, in a supercell of 72 atoms whose images lie 10.0 Å apart. There, at one mean-value k-point, away from Γ, VASP relaxed 31 defect structures with PBEsol, and then, with r²SCAN, the best at each charge that the defect held. A relaxation stops, often at its first step in the second functional, once it is predicted to gain under 4 meV more in the first or 8 meV in the second (16 after its first step), and that gain is counted. One that runs out of steps may have up to 50 meV left. The size correction (after Kumagai and Oba) uses a static permittivity of 5.9 to 6.0 by axis. Of the structures in PBEsol, 20 began from random distortions, at charges of +2, +1 and 0, and eight of these came to no usable end. Where PBEsol left other forms near the best there, the lowest few were relaxed in r²SCAN too. That stage found no clearly lower state that is counted.", "Only the nearest neighbours are listed, so longer bonds may be left out.", "Every value leaves out spin–orbit coupling, which in r²SCAN hardly changes the host's gap. It is strong in the 5d shell of W, so any level or spin that involves that shell is less sure.", "The host was relaxed with its symmetry kept. On a coarser k-mesh that both codes took, VASP's gap with the supercell's PAW files differs from our DFT code's in HSE06 by −0.032 eV (−0.6%), and in DD-RSH-CAM by −0.039 eV (−0.5%).", "DD-RSH-CAM's share of exact exchange comes from the electronic permittivity in r²SCAN, and wasn't made self-consistent. Fitted to the screening in the random-phase approximation on r²SCAN's bands, its inverse range is 1.37 Å⁻¹.", "The search can still miss a lower structure. In 91 settled defects of a random sample, twelve further random starting structures at each charge that they held lowered the least energy at some Fermi level by over 0.1 eV in 11, in r²SCAN's first supercell. The median of those falls was 0.4 eV (17% of the gap), and the largest 1.9 eV. Counting unstable charges too, 27 of 424 states fell by over 0.1 eV. This record's values include no such further random structures.", "To scale any error here, 0.1 eV is 1.8% of this crystal's gap in HSE06. The tests and other runs of ours that the methods' notes cite mostly used earlier builds of the programs."], "on r²SCAN": ["Aligned by the mean electrostatic potential, HSE06's valence-band top lies 0.88 eV below r²SCAN's, and its conduction-band bottom 0.37 eV above r²SCAN's, whose gap is 4.24 eV with the supercell's settings. Unless it is said below, a deep level stays put while those edges move, so its depth changes by that edge's shift.", "With r²SCAN, VASP also relaxed the states that are stable or nearly so in a larger supercell, of 162 atoms whose images lie 14.3 Å apart, and corrected them likewise. That changed their energies by +0.06 eV at +2, −0.13 eV at +1 and −0.03 eV at 0. The results include those changes, while the structures and the relaxation that follows a capture are the first cell's. Any other charge takes the change of the nearest one that was repeated. Counting from the valence-band top, the first cell alone gave (+2/+1) at 3.52 eV; (+1/0) at 4.73 eV. A still larger cell might move (+2/+1) by up to as much again, either way. For the charge +1 the larger cell seems to have fallen into a lower form. Relaxed again in r²SCAN from DD-RSH-CAM's structure, the first cell reaches a like one, 0.12 eV below its earlier state. So at that charge r²SCAN's structure, orbitals and any capture are that form's, as are any single points on it, while its energy is still the larger cell's.", "At a charge of +2, it has 4 O at 1.79 Å, where Ge had 4 O at 1.75 Å. At a charge of +1, with one unpaired electron and 83% of the atoms' spin on one W, it has 4 O at 1.84 Å, where Ge had 4 O at 1.75 Å. At a charge of 0, with two unpaired electrons and 84% of the atoms' spin on one W, it has 4 O at 1.92 Å, where Ge had 4 O at 1.75 Å.", "At a charge of +1 the defect can capture a hole from the valence-band top, which frees 3.34 eV. The atoms then move, by 3.7 amu^½ Å in mass-weighted distance, and give 1.35 eV to phonons, so the emission peaks at 1.98 eV. Of that relaxation, 0.39 eV is the correction for the cell's size, mostly for the ions' polarisation beyond it. The motion and its forces are only those within the cell. By the forces that set off that motion, the phonons' mean energy is 72 meV, and so the Huang–Rhys factor is 19. That makes the band 0.74 eV wide at half its height in the cold, and 0.78 eV at 300 K. The two states' parabolas cross 0.73 eV up, which is the classical barrier to capture without light. Any error in HSE06's gap passes into these energies. Stiff modes rule the phonons' mean energy, so the Huang–Rhys factor is a lower bound. This isn't the light of a transition within W's own d or f shells, which wasn't calculated. The hole is taken from its band's edge, though by this method it first traps itself in this crystal, by 0.81 eV, which would lower the zero-phonon line by as much. In our tests of an earlier version of this method in GaN, emission peaks were 0.15 to 0.9 eV too low, or 4 to 26% of its gap.", "Where W has a partly filled d or f shell, its levels are less sure, since r²SCAN misplaces such a shell. No run was made at a negative charge, since the search stops where PBEsol shows no level of the defect's own for more electrons, so such a state isn't ruled out.", "O₂ is taken as no richer than at 1000 K and 1 bar, and all else is at 0 K. With the Fermi level less than 2.63 eV above the valence-band top its energy is below zero, so it would form until it had pushed the Fermi level back.", "HSE06 often makes so wide a gap too narrow, by a few tenths of an eV or, in the widest, by over 2 eV, so levels may lie further from one edge or both than is given, and one just inside the true gap may be missed. The edges' error also passes into the formation energies of charged states, and of those with a shallow or localised carrier.", "The chemical potentials rest on energies at 0 K in r²SCAN, by our DFT code, of the elements, the host and any competing phases, each relaxed within its symmetry and searched for lower magnetic states in small cells. Those phases were picked from lists of known and predicted crystals by earlier calculations and learned potentials' estimates, so one may have been missed. Unmeasured cells that seem to be only the host with a little of the guest weren't counted."], "on HSE06": ["Our DFT code then relaxed the perfect cell and three of the defect's structures in HSE06, on the same lattice. The perfect cell's atoms moved by up to 0.06 Å, which gained 0.86 eV, and the defect's structures were given the same moves beforehand. The valence-band top and the gap of 5.58 eV are HSE06's by our DFT code for the crystal's own cell, whose atoms were relaxed likewise, but on a k-mesh and with its symmetry kept. That widened the gap by 0.10 eV.", "At each structure's end our DFT code searched for a lower electronic state, with the net spin free. The atoms were held in that search, so it can miss a state that is lower only once they have moved. For the states that count it found none more than 0.03 eV lower.", "With r²SCAN, VASP also relaxed the states that are stable or nearly so in a larger supercell, of 162 atoms whose images lie 14.3 Å apart, and corrected them likewise. That changed their energies by +0.06 eV at +2, −0.13 eV at +1 and −0.03 eV at 0. HSE06 wasn't run in that cell, and its energies at those charges are given the same changes. A still larger cell might move a level by up to as much again, either way. Any other charge takes the change of the nearest one that was repeated. An exception is a charge of +1, where HSE06's energy is changed by −0.01 eV instead. There the larger cell seems to have fallen into a lower form that HSE06's cell already has, and whose gain would otherwise count twice. Relaxed in r²SCAN from HSE06's structure, and corrected likewise, the first cell too ends below its earlier energy, by at least the part that is left out.", "As the Fermi level rises through the gap, the defect's charge goes from +2 to +1, then 0. (+2/+1) lies 3.30 eV above the valence-band top and 2.29 eV below the conduction-band bottom. (+1/0) lies 4.83 eV above the valence-band top and 0.76 eV below the conduction-band bottom. No negative state was found to be stable in the gap.", "Counting from the valence-band top, the study from r²SCAN's energies, in HSE06's gap of 5.49 eV on r²SCAN's structure, has (+2/+1) at 3.34 eV; (+1/0) at 4.83 eV.", "At a charge of +2, it has 4 O at 1.76 Å, where Ge had 4 O at 1.72 Å. At a charge of +1, with one unpaired electron and 73% of the atoms' spin on one W, it has 4 O at 1.83 Å, where Ge had 4 O at 1.72 Å. At a charge of 0, with two unpaired electrons and 75% of the atoms' spin on one W, it has 4 O at 1.91 Å, where Ge had 4 O at 1.72 Å.", "The defect's own relaxation in HSE06 gained 0.02 eV at +2, 0.14 eV at +1 and 0.02 eV at 0.", "At a charge of +1 the defect can capture a hole from the valence-band top, which frees 3.30 eV. The atoms then move, by 3.7 amu^½ Å in mass-weighted distance, and give 1.43 eV to phonons, so the emission peaks at 1.86 eV. Of that relaxation, 0.40 eV is the correction for the cell's size, mostly for the ions' polarisation beyond it. The motion and its forces are only those within the cell. By the forces that set off that motion, the phonons' mean energy is 79 meV, and so the Huang–Rhys factor is 18. That makes the band 0.79 eV wide at half its height in the cold, and 0.83 eV at 300 K. The two states' parabolas cross 0.61 eV up, which is the classical barrier to capture without light. Any error in HSE06's gap passes into these energies. Stiff modes rule the phonons' mean energy, so the Huang–Rhys factor is a lower bound. This isn't the light of a transition within W's own d or f shells, which wasn't calculated. This hybrid's light, as it's calculated here, wasn't checked against measurement.", "Where W has a partly filled d or f shell, its levels are less sure, since its starting structures and spins come from semilocal functionals, and a hybrid too can misplace such a shell. No run was made at a negative charge, since the search stops where PBEsol shows no level of the defect's own for more electrons, so such a state isn't ruled out.", "HSE06 often makes so wide a gap too narrow, by a few tenths of an eV or, in the widest, by over 2 eV, so levels may lie further from one edge or both than is given, and one just inside the true gap may be missed."], "on DD-RSH-CAM": ["Our DFT code then relaxed the perfect cell and three of the defect's structures in DD-RSH-CAM, on the same lattice. The perfect cell's atoms moved by up to 0.12 Å, which gained 3.44 eV, and the defect's structures were given the same moves beforehand. The valence-band top and the gap of 8.38 eV are DD-RSH-CAM's by our DFT code for the crystal's own cell, whose atoms were relaxed likewise, but on a k-mesh and with its symmetry kept. That widened the gap by 0.43 eV. DD-RSH-CAM's share of exact exchange falls from 100% at short range to 34% at long range, which is the inverse of the crystal's electronic permittivity, and is half way between at 0.3 Å.", "At each structure's end our DFT code searched for a lower electronic state, with the net spin free. The atoms were held in that search, so it can miss a state that is lower only once they have moved. For the states that count it found none more than 0.03 eV lower.", "With r²SCAN, VASP also relaxed the states that are stable or nearly so in a larger supercell, of 162 atoms whose images lie 14.3 Å apart, and corrected them likewise. That changed their energies by +0.06 eV at +2, −0.13 eV at +1 and −0.03 eV at 0. DD-RSH-CAM wasn't run in that cell, and its energies at those charges are given the same changes. A still larger cell might move a level by up to as much again, either way. Any other charge takes the change of the nearest one that was repeated. An exception is a charge of +1, where DD-RSH-CAM's energy is changed by 0.00 eV instead. There the larger cell seems to have fallen into a lower form that DD-RSH-CAM's cell already has, and whose gain would otherwise count twice. Relaxed in r²SCAN from DD-RSH-CAM's structure, and corrected likewise, the first cell too ends below its earlier energy, by at least the part that is left out.", "As the Fermi level rises through the gap, the defect's charge goes from +2 to +1, then 0. (+2/+1) lies 4.59 eV above the valence-band top and 3.79 eV below the conduction-band bottom. (+1/0) lies 6.19 eV above the valence-band top and 2.19 eV below the conduction-band bottom. No negative state was found to be stable in the gap.", "Counting from the valence-band top, the study from r²SCAN's energies, in HSE06's gap of 5.5 eV, has (+2/+1) at 3.34 eV; (+1/0) at 4.83 eV. That puts (+2/+1) 2.15 eV and (+1/0) 0.65 eV below HSE06's conduction-band bottom.", "At a charge of +2, it has 4 O at 1.75 Å, where Ge had 4 O at 1.70 Å. At a charge of +1, with one unpaired electron and 74% of the atoms' spin on one W, it has 4 O at 1.81 Å, where Ge had 4 O at 1.70 Å. At a charge of 0, with two unpaired electrons and 77% of the atoms' spin on one W, it has 4 O at 1.89 Å, where Ge had 4 O at 1.70 Å.", "The defect's own relaxation in DD-RSH-CAM gained 0.05 eV at +2, 0.21 eV at +1 and 0.05 eV at 0.", "At a charge of +1 the defect can capture a hole from the valence-band top, which frees 4.59 eV. The atoms then move, by 3.4 amu^½ Å in mass-weighted distance, and give 1.58 eV to phonons, so the emission peaks at 3.01 eV. Of that relaxation, 0.41 eV is the correction for the cell's size, mostly for the ions' polarisation beyond it. The motion and its forces are only those within the cell. By the forces that set off that motion, the phonons' mean energy is 86 meV, and so the Huang–Rhys factor is 18. That makes the band 0.87 eV wide at half its height in the cold, and 0.90 eV at 300 K. The two states' parabolas cross 1.4 eV up, which is the classical barrier to capture without light. Any error in DD-RSH-CAM's gap passes into these energies. Stiff modes rule the phonons' mean energy, so the Huang–Rhys factor is a lower bound. This isn't the light of a transition within W's own d or f shells, which wasn't calculated. This hybrid's light, as it's calculated here, wasn't checked against measurement.", "Where W has a partly filled d or f shell, its levels are less sure, since its starting structures and spins come from semilocal functionals, and a hybrid too can misplace such a shell. No run was made at a negative charge, since the search stops where PBEsol shows no level of the defect's own for more electrons, so such a state isn't ruled out.", "In our tests on oxides of Zn, Cd or main-group metals, DD-RSH-CAM's gap was usually wider than the measured one, in nine of them by 0.7 eV on average. So this gap may be too wide, and levels may lie nearer one edge or both than is given."]}, "run_times": ["HSE06 single point, with a search for lower states, in our DFT code, 2 runs (72 atoms): 205 to 238 s each on 8 vCPUs (AMD EPYC, Intel Xeon).", "HSE06 relaxation, with a search for lower states, in our DFT code, 4 runs (72 atoms): 194 to 1,539 s each on 8 vCPUs (AMD EPYC, Intel Xeon).", "HSE06 band edges of the host in our DFT code (9 atoms): 13 s on 16 vCPUs (AMD EPYC).", "HSE06 relaxation of the host's own cell in our DFT code (9 atoms): 27 s on 8 vCPUs (AMD EPYC).", "HSE06 band edges of the host in our DFT code (9 atoms): 71 s on 8 vCPUs (Intel Xeon).", "DD-RSH-CAM single point, with a search for lower states, in our DFT code, 2 runs (72 atoms): 363 to 673 s each on 8 vCPUs (AMD EPYC, Intel Xeon).", "DD-RSH-CAM relaxation, with a search for lower states, in our DFT code, 4 runs (72 atoms): 320 to 6,303 s each on 8 vCPUs (AMD EPYC, Intel Xeon).", "DD-RSH-CAM band edges of the host in our DFT code (9 atoms): 24 s on 16 vCPUs (AMD EPYC).", "DD-RSH-CAM relaxation of the host's own cell in our DFT code (9 atoms): 123 s on 8 vCPUs (Intel Xeon).", "DD-RSH-CAM band edges of the host in our DFT code (9 atoms): 52 s on 8 vCPUs (Intel Xeon).", "HSE06 single point of a reference in our DFT code, 2 runs (1 to 2 atoms): 19 to 20 s each on 8 vCPUs (AMD EPYC).", "r²SCAN single point, with a search for lower states, in our DFT code, 4 runs (72 atoms): 39 to 84 s each on 8 vCPUs (AMD EPYC, Intel Xeon).", "r²SCAN single point of a reference in our DFT code, 2 runs (1 to 2 atoms): 4 s each on 8 vCPUs (AMD EPYC).", "G₀W₀ of the host in our DFT code (9 atoms): 6 s on 16 vCPUs (AMD EPYC).", "G₀W₀ of a doped supercell in our DFT code (72 atoms): 149 s on 16 vCPUs (Intel Xeon)."]}